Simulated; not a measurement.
{"formula": "HfFeSi", "space_group": "Pnma", "property": "surface energy and work function", "of": {"face": "(0 0 1)", "termination": "Hf, with Si at 0.37 Å beneath it as cut"}, "method": {"name": "r²SCAN on a slab", "program": "dft", "known_error": "In our r²SCAN tests on four faces of Fe and Ni, work functions were 0.25 to 1.0 eV too low, and Fe's mean surface energy matched measurement; other magnets' are untested."}, "notes": ["The slab was started in the crystal's magnetic order, and no other was tried at the face.", "The surface stress is rough: in our test on one face of a metal, it went from 0.8 to 1.9 N/m with the mesh and the thickness.", "The moments are sizes, for each element's outermost atoms, however deep those lie. Each is within a sphere whose radius is about 0.4 of its atom's shortest bond, so a change in that bond at the face changes the value by that alone.", "The cut breaks 25.4 Hf–Fe (2.90 to 2.98 Å), 16.9 Hf–Si (2.69 Å), 8.5 Fe–Si (2.53 Å) and 8.5 Hf–Hf (3.45 Å) bonds per nm², for the two new faces together.", "The slab is bare and stoichiometric. A learned potential (PET-OMat) chose its cut and starting positions, from which r²SCAN relaxed it. A reconstruction may have been missed, and no other thickness was tried.", "The values leave out spin–orbit coupling.", "The remaining notes are on the crystal's structure and ground state.", "r²SCAN can give a metal moments that are too large, or that the real one lacks, and can choose the wrong order."], "structure": {"cell": {"a": 6.523, "b": 3.618, "c": 7.575}, "sites": [["Hf", "4c", -0.0339, 0.25, 0.1757], ["Fe", "4c", 0.3687, 0.25, 0.9398], ["Si", "4c", 0.236, 0.25, 0.6265]], "relaxed_in": "r²SCAN", "starting_structure": "a calculated one from the Materials Project", "slab": {"atoms": 24, "thickness_A": 15.1, "surface_cell": {"a": 3.62, "b": 6.52, "gamma": 90.0}}}, "values": {"surface_energy_J_per_m2": 2.64, "work_function_eV": 3.98, "tensile_surface_stress_averaged_over_directions_N_per_m": 3.2, "outer_atoms_move_out_from_slab_middle_A": {"Hf": -0.07}, "moment_within_spheres_of_topmost_atoms_μB": {"Fe": 2.61}, "their_moment_within_spheres_in_the_crystal_μB": {"Fe": 2.25}}, "ground_state": {"method": "r²SCAN", "program": "dft", "energy_above_hull_meV_per_atom": 0, "magnetic_order": "ferromagnetic"}, "run_times": {"this_property": ["The learned potential PET-OMat, first guess at the structure, which DFT may not use (12 atoms): 8 s on 4 vCPUs (AMD EPYC).", "The learned potential PET-OMat, screening and relaxations of candidate slabs, 3 runs (at most 96 atoms): from 31 s (1 face) to 3.3 min (13 faces) on 16 vCPUs, summing to 4.7 min.", "r²SCAN relaxation in a fixed cell, 4 runs (spin-polarised, cell with vacuum): from 1.7 min (24 atoms, 60 k-points, 6 steps) to 18 min (48 atoms, 30 k-points, 13 steps) on 16 vCPUs (AMD EPYC), summing to 25 min.", "r²SCAN single point, 8 runs (spin-polarised): from 35 s (12 atoms, 1,200 k-points) to 6.7 min (48 atoms, 60 k-points, cell with vacuum) on 16 vCPUs (AMD EPYC), summing to 17 min.", "Together these used 12 vCPU-hours.", "These runs were for 4 cuts of its faces together."]}}